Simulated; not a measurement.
{"formula": "Sc3C4", "space_group": "P4/mnc", "property": "vacancy", "of": {"defect": "C vacancy", "site": ["C", "4e", 0, 0, 0.4574], "charge": 0}, "method": {"name": "r²SCAN supercell, relaxed in a fixed cell", "program": "dft", "known_error": "In 25 pure metals the vacancy's energy was 0.3 eV from the measured one on average and up to 1.1 eV off; no alloy or metallic compound was checked, and of magnetic compounds only two oxides, whose O vacancies were 0.3 and 0.9 eV too high."}, "notes": ["It is in a supercell of 140 atoms that repeats every 10.6 Å.", "In the compound the chemical potential of C is at most its element's, and wherever it is lower, the vacancy costs less by as much.", "An element's sites are numbered in the order in which the structure lists them."], "values": {"formation_energy_with_its_atom_put_in_its_element_eV": 0.32, "the_same_with_no_atom_moved_eV": 1.34, "element_as": "graphite (space group P6_3/mmc)", "change_of_net_moment_muB": 0.0}, "structure": {"cell": {"a": 7.502, "c": 15.034}, "sites": [["Sc", "2a", 0, 0, 0], ["Sc", "4e", 0, 0, 0.3123], ["Sc", "8h", 0.1985, 0.4032, 0], ["Sc", "16i", 0.1, 0.7127, 0.1434], ["C", "4e", 0, 0, 0.1569], ["C", "4e", 0, 0, 0.4574], ["C", "8g", 0.3502, 0.8502, 0.25], ["C", "8h", 0.1063, 0.6966, 0], ["C", "16i", 0.0975, 0.3071, 0.3322]], "relaxed_in": "r²SCAN", "starting_structure": "a calculated one from the Materials Project"}, "ground_state": {"method": "r²SCAN", "program": "dft", "energy_above_hull_meV_per_atom": 0, "magnetic_order": "none"}, "notes_on_the_results": {"notes": ["Of the sites that DFT relaxed, the cheapest is C2.", "Relaxing moves the nearest atom, C, by 0.47 Å inwards. The distances that shorten by 0.4 Å or more, to under 3.6 Å, are 1 C–Sc from 3.46 to 2.87 Å and 4 C–C from 3.98 to 3.57 Å.", "A learned potential (PET-OMat) gave DFT its first guesses, and found no other low minimum by pushing the atoms around this vacancy. From the undistorted crystal, DFT reached the same energy. Also relaxed: C3 from its first guess, 0.55 eV higher (its largest move is C's 0.81 Å and its shortest new contact is C–C at 1.32 Å); C5 from its first guess, 0.55 eV higher (its largest move is C's 0.80 Å and its shortest new contact is C–Sc at 2.45 Å); C5 from the undistorted crystal, 0.69 eV higher (its largest move is C's 0.42 Å); C3 from the undistorted crystal, 2.40 eV higher. That comparison is only on the relaxation's coarser k-points. Further sites were relaxed only with that potential, which puts C4 and C1 higher, though it can misrank them."]}, "run_times": {"this_property": ["Choice of a supercell: 1 s on 16 vCPUs (AMD EPYC).", "The learned potential PET-OMat, relaxations of a supercell with a vacancy (139 atoms, 5 defect positions): 97 s on 16 vCPUs (AMD EPYC).", "r²SCAN relaxation in a fixed cell, 7 runs (8 k-points): from 69 s (139 atoms, 6 steps) to 2.2 min (139 atoms, 9 steps) on 16 vCPUs (AMD EPYC), summing to 12 min.", "r²SCAN single point, 17 runs: from 41 s (139 atoms, 8 k-points) to 4.2 min (139 atoms, 96 k-points) on 16 vCPUs (AMD EPYC), summing to 30 min.", "r²SCAN single point (70 atoms, 16 k-points): 32 s on 4 vCPUs (AMD EPYC).", "Together these used 12 vCPU-hours.", "Its runs, timed or not, include those on the perfect crystal, but not any shared ones behind its element's energy."]}}